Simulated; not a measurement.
{"formula": "La2CuRuO6", "space_group": "P-1", "property": "electric field gradients and quadrupole couplings", "method": {"name": "r²SCAN+U (U = 3 eV on Cu)", "program": "dft", "known_error": "In our tests on 74 crystals, none a known magnet or with a U, 83 quadrupole couplings lay typically 10% from the measured ones, but small ones can be far off, and in four salts with nearly degenerate d orbitals Fe's Mössbauer splittings were mostly 1.6 to 3 times too large."}, "notes": ["The gradients are for atoms at rest. Vzz is the tensor's principal value of largest size. A coupling is the size of eQVzz/h, for the isotope's tabulated quadrupole moment Q (Stone, IAEA, INDC(NDS)-0833, 2021). A site's number counts its element's sites in the structure's order.", "The gradients are those of the magnetic state, whose order, uneven filling of the orbitals or slight distortion can give a site a gradient or an asymmetry that the structure's symmetry forbids. Where it makes a site's atoms differ, the largest is given. An NQR line leaves out the hyperfine field of that order, which would split it.", "The remaining notes are on the crystal's structure and ground state.", "r²SCAN+U can choose the wrong magnetic order, or give one to a crystal that really has none.", "Where Cu is beyond divalent, the gap and the moments can be false: r²SCAN with a U gave both to LaCuO₃, whose films are paramagnetic metals (Wang et al., arXiv:2504.07369, 2025)."], "caution": "Some of these results are doubtful; see the notes after them.", "structure": {"cell": {"a": 5.396, "b": 5.53, "c": 5.633, "alpha": 119.3, "beta": 116.95, "gamma": 90.16}, "sites": [["La", "2i", 0.2485, 0.7403, 0.5009], ["Cu", "1a", 0, 0, 0], ["Ru", "1e", 0.5, 0.5, 0], ["O", "2i", 0.1786, 0.6809, 0.8906], ["O", "2i", 0.2669, 0.1769, 0.5336], ["O", "2i", 0.3212, 0.2922, 0.1065]], "relaxed_in": "r²SCAN+U (U = 3 eV on Cu)", "starting_structure": "a calculated one from the Alexandria database"}, "values": {"sites": {"La": {"Vzz_1e21_V_per_m2": 11.6, "asymmetry": 0.91, "isotope": "139La", "quadrupole_coupling_size_MHz": 57.8, "highest_NQR_line_MHz": 11.3}, "Cu": {"Vzz_1e21_V_per_m2": -15.4, "asymmetry": 0.46, "Vzz_axis": "at 84° to its shortest bond (to O)", "isotope": "63Cu", "quadrupole_coupling_size_MHz": 82.0, "highest_NQR_line_MHz": 42.5}, "Ru": {"Vzz_1e21_V_per_m2": 13.7, "asymmetry": 0.17, "isotope": "101Ru", "quadrupole_coupling_size_MHz": 153, "highest_NQR_line_MHz": 45.5}, "O1": {"Vzz_1e21_V_per_m2": 7.34, "asymmetry": 0.15, "isotope": "17O", "quadrupole_coupling_size_MHz": 4.54, "highest_NQR_line_MHz": 1.36}, "O2": {"Vzz_1e21_V_per_m2": 6.69, "asymmetry": 0.34, "isotope": "17O", "quadrupole_coupling_size_MHz": 4.14, "highest_NQR_line_MHz": 1.22}, "O3": {"Vzz_1e21_V_per_m2": 6.04, "asymmetry": 0.3, "isotope": "17O", "quadrupole_coupling_size_MHz": 3.74, "highest_NQR_line_MHz": 1.1}}}, "ground_state": {"method": "r²SCAN+U", "program": "dft", "energy_above_hull_meV_per_atom": 34, "magnetic_order": "antiferromagnetic"}, "notes_on_the_results": {"notes": ["By Löwdin's projections, Cu's d orbitals hold 9.35 electrons, and dxy + dx²−y² − (dxz + dyz)/2 − dz² is −0.54, with z along the axis of Vzz. These counts move charge from anions to cations, so they compare only between sites with like neighbours, and to about 0.03 electron. A positive imbalance makes Vzz more positive, but uneven p orbitals, which aren't counted, often outweigh it.", "Where the asymmetry is near 1, Vzz's sign and axis say little.", "The remaining notes are on the crystal's structure and ground state.", "The crystal's relaxation began in space group C2/m with 10 atoms in the primitive cell, and didn't keep that symmetry.", "Against the structure on which the magnetic orders were first compared, the lowest one's relaxation strains the crystal by up to 1.9% and shifts atoms by up to 0.12 Å.", "The electrons with a U may settle in several states, and this is the lowest that a search found in this cell.", "The crystal has moments on Ru, which has no U, and in our tests on such compounds the gap in r²SCAN+U was typically a third of HSE06's.", "The ground state leaves out spin–orbit coupling, which is strong on Ru, and can change or remove the moments, and with them the order and any gap."]}, "run_times": {"this_property": ["r²SCAN+U single point with electric field gradients (20 atoms, 432 k-points, spin-polarised): 2.2 min on 16 vCPUs (AMD EPYC).", "r²SCAN+U single point (20 atoms, 432 k-points, spin-polarised): 3.1 min on 16 vCPUs (AMD EPYC).", "Together these used 85 vCPU-minutes."]}}